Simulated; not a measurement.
{"formula": "Y3Sc2Al3O12", "space_group": "Ia-3d", "property": "phonon spectrum", "method": {"name": "harmonic phonons by finite displacements in r²SCAN", "program": "The DFT code for the forces and phonopy 4.13 for the interpolation, with our own scripts for the force constants and sums", "known_error": "In our tests of r²SCAN on insulators without moments, the highest optical frequency at Γ, without any longitudinal shift, was typically 1.3% from the measured one (91 crystals) and the entropy at 298 K 1.2% (62), with nine in ten within about 6 and 4%, but one soft polar mode was 30% too low."}, "notes": ["The force constants are from frozen waves at 3 distinct wavevectors, on a superlattice that is at least 21 Å across.", "The LO–TO splitting is from Born charges and ε∞ found by perturbation theory with r²SCAN.", "The sums over the modes are given whether or not the crystal survives to each temperature, and leave out anharmonicity and thermal expansion.", "An instability between the calculated wavevectors could be missed, as could a weak one to a uniform strain.", "The Debye temperature is that of a Debye spectrum with the same mean frequency, and can lie far from the usual one, which rests on the sound waves.", "The dispersion's lines are in the reciprocal axes of the conventional cell, and run from Γ up to the wave that doubles the primitive cell. A point with * is interpolated, which is least sure for the lowest branches, and can make a real mode imaginary. At ζ = 0 the longitudinal modes have their shift for that direction. Only the lowest and the highest modes are listed, and … stands for the rest.", "The remaining notes are on the crystal's structure and ground state.", "The gap in r²SCAN is typically 20 to 30% too narrow, by our tests."], "structure": {"cell": {"a": 12.333}, "sites": [["Y", "24c", 0.125, 0, 0.25], ["Sc", "16a", 0, 0, 0], ["Al", "24d", 0.375, 0, 0.25], ["O", "96h", 0.0315, 0.0568, 0.6568]], "relaxed_in": "r²SCAN", "starting_structure": "a calculated one from the Materials Project"}, "values": {"has_imaginary_modes": false, "highest_frequency_cm-1": 834, "optical_frequencies_at_gamma_cm-1": [105, 105, 105, 113, 113, 113, 138, 138, 138, 139, 139, 139, 140, 140, 140, 142, 142, 142, 147, 153, 153, 154, 156, 156, 156, 158, 158, 158, 182, 182, 183, 183, 183, 186, 186, 186, 205, 205, 205, 210, 210, 215, 215, 215, 222, 222, 222, 227, 227, 227, 240, 240, 240, 243, 246, 246, 246, 252, 252, 252, 257, 257, 257, 259, 259, 259, 271, 271, 271, 272, 272, 279, 283, 283, 283, 295, 302, 302, 302, 307, 307, 307, 308, 308, 308, 310, 310, 310, 312, 312, 312, 313, 313, 313, 313, 319, 319, 319, 332, 332, 332, 336, 336, 336, 336, 336, 336, 338, 338, 348, 348, 348, 351, 351, 351, 352, 352, 352, 355, 361, 361, 376, 379, 380, 380, 380, 400, 400, 400, 404, 404, 404, 406, 409, 411, 411, 414, 414, 414, 422, 422, 422, 426, 426, 426, 435, 435, 435, 440, 440, 440, 444, 444, 444, 461, 461, 461, 467, 467, 467, 472, 472, 495, 495, 498, 513, 513, 513, 522, 522, 522, 529, 529, 529, 529, 529, 536, 536, 536, 536, 543, 543, 543, 569, 569, 580, 580, 580, 609, 659, 659, 659, 669, 669, 669, 671, 671, 671, 684, 684, 684, 686, 686, 686, 709, 709, 713, 713, 713, 717, 717, 717, 719, 719, 719, 719, 730, 730, 736, 736, 740, 740, 740, 746, 746, 746, 752, 752, 757, 760, 760, 760, 818, 818, 832, 832, 832], "frequencies_at_zone_boundary_cm-1": {"N": [79, 79, 85, 85, 116, 116, 117, 117, 120, 120, 126, 126, 129, 129, 130, 130, 142, 142, 144, 144, 152, 152, 154, 154, 158, 158, 164, 164, 171, 171, 174, 174, 175, 175, 176, 176, 189, 189, 193, 193, 195, 195, 199, 199, 205, 205, 210, 210, 221, 221, 223, 223, 230, 230, 236, 236, 244, 244, 252, 252, 257, 257, 261, 261, 264, 264, 270, 270, 272, 272, 275, 275, 279, 279, 279, 279, 289, 289, 292, 292, 295, 295, 296, 296, 304, 304, 308, 308, 309, 309, 310, 310, 313, 313, 314, 314, 318, 318, 324, 324, 328, 328, 332, 332, 334, 334, 337, 337, 338, 338, 344, 344, 348, 348, 358, 358, 361, 361, 361, 361, 366, 366, 366, 366, 370, 370, 371, 371, 382, 382, 388, 388, 405, 405, 407, 407, 412, 412, 414, 414, 418, 418, 420, 420, 426, 426, 430, 430, 432, 432, 438, 438, 447, 447, 447, 447, 460, 460, 467, 467, 468, 468, 477, 477, 478, 478, 495, 495, 510, 510, 515, 515, 518, 518, 523, 523, 525, 525, 534, 534, 536, 536, 562, 562, 567, 567, 569, 569, 571, 571, 589, 589, 662, 662, 666, 666, 672, 672, 675, 675, 679, 679, 683, 683, 686, 686, 698, 698, 705, 705, 714, 714, 715, 715, 722, 722, 723, 723, 729, 729, 731, 731, 733, 733, 737, 737, 748, 748, 750, 750, 764, 764, 779, 779, 819, 819, 819, 819, 834, 834], "H": [98, 98, 98, 98, 98, 98, 101, 101, 107, 107, 107, 107, 137, 137, 137, 137, 137, 137, 145, 145, 145, 145, 167, 167, 167, 167, 174, 174, 176, 176, 176, 176, 176, 176, 183, 183, 183, 183, 183, 183, 195, 195, 195, 195, 195, 195, 224, 224, 230, 230, 230, 230, 230, 230, 243, 243, 248, 248, 248, 248, 253, 253, 253, 253, 253, 253, 278, 278, 278, 278, 278, 278, 286, 286, 286, 286, 286, 286, 293, 293, 294, 294, 294, 294, 300, 300, 300, 300, 300, 300, 312, 312, 312, 312, 312, 312, 315, 315, 315, 315, 324, 324, 324, 324, 324, 324, 347, 347, 351, 351, 351, 351, 351, 351, 365, 365, 365, 365, 365, 365, 380, 380, 380, 380, 380, 380, 380, 380, 388, 388, 388, 388, 390, 390, 390, 390, 390, 390, 415, 415, 415, 415, 415, 415, 426, 426, 426, 426, 435, 435, 448, 448, 448, 448, 448, 448, 450, 450, 450, 450, 450, 450, 498, 498, 498, 498, 498, 498, 519, 519, 519, 519, 522, 522, 522, 522, 522, 522, 534, 534, 534, 534, 534, 534, 545, 545, 585, 585, 585, 585, 585, 585, 660, 660, 660, 660, 678, 678, 678, 678, 681, 681, 681, 681, 681, 681, 703, 703, 703, 703, 703, 703, 711, 711, 719, 719, 719, 719, 719, 719, 739, 739, 739, 739, 739, 739, 763, 763, 763, 763, 763, 763, 783, 783, 821, 821, 821, 821, 821, 821]}, "dispersion_cm-1": {"(ζ, 0, 0)": {"ζ = 0": [0, 0, 0, 105, 105, 106, 113, 113, 113, 138, 138, 138, 139, 139, 139, 140, 140, 142, 142, 142, 144, 147, 153, 153, 154, 156, 156, 156, 158, 158, 160, "…", 760, 760, 760, 817, 818, 827, 832, 832, 832], "ζ = 1/2*": [57, 57, 102, 106, 108, 108, 113, 113, 114, 114, 122, 125, 125, 130, 130, 134, 137, 142, 142, 146, 152, 152, "…", 817, 817, 825, 828, 828, 829], "ζ = 1": [98, 98, 98, 98, 98, 98, 101, 101, 107, 107, 107, 107, 137, 137, 137, 137, 137, 137, 145, 145, 145, 145, 167, 167, 167, 167, 174, 174, 176, 176, 176, 176, 176, 176, 183, 183, 183, 183, 183, 183, 195, 195, 195, 195, 195, 195, 224, 224, 230, 230, 230, 230, 230, 230, 243, 243, 248, 248, 248, 248, 253, 253, 253, 253, 253, 253, "…", 719, 719, 719, 719, 719, 719, 739, 739, 739, 739, 739, 739, 763, 763, 763, 763, 763, 763, 783, 783, 821, 821, 821, 821, 821, 821]}, "(ζ, ζ, 0)": {"ζ = 0": [0, 0, 0, 105, 105, 106, 113, 113, 113, 138, 138, 138, 139, 139, 139, 140, 140, 142, 142, 142, 144, 147, 153, 153, 154, 156, 156, 156, 158, 158, 160, "…", 760, 760, 760, 817, 818, 827, 832, 832, 832], "ζ = 1/4*": [42, 44, 76, 102, 107, 110, 112, 115, 117, 124, 129, 130, 131, 133, 135, "…", 817, 817, 824, 827, 833, 833], "ζ = 1/2": [79, 79, 85, 85, 116, 116, 117, 117, 120, 120, 126, 126, 129, 129, 130, 130, 142, 142, 144, 144, 152, 152, 153, 153, 158, 158, 164, 164, 171, 171, "…", 764, 764, 779, 779, 819, 819, 819, 819, 834, 834]}, "(ζ, ζ, ζ)": {"ζ = 0": [0, 0, 0, 105, 105, 106, 113, 113, 113, 138, 138, 138, 139, 139, 139, 140, 140, 142, 142, 142, 144, 147, 153, 153, 154, 156, 156, 156, 158, 158, 160, "…", 760, 760, 760, 817, 818, 827, 832, 832, 832], "ζ = 1/2*": [94, 94, 94, 94, 105, 105, 105, 105, 126, 126, 126, 126, 128, 128, 128, 128, 143, 143, 143, 143, 159, 159, 159, 159, 162, 162, 162, 162, 172, 172, 172, 172, 183, 183, 183, 183, 188, 188, 188, 188, 189, 189, 189, 189, 203, 203, 203, 203, 222, 222, 222, 222, 226, 226, 226, 226, 249, 249, 249, 249, "…", 739, 739, 739, 739, 740, 740, 740, 740, 749, 749, 749, 749, 799, 799, 799, 799, 831, 831, 831, 831], "ζ = 1": [98, 98, 98, 98, 98, 98, 101, 101, 107, 107, 107, 107, 137, 137, 137, 137, 137, 137, 145, 145, 145, 145, 167, 167, 167, 167, 174, 174, 176, 176, 176, 176, 176, 176, 183, 183, 183, 183, 183, 183, 195, 195, 195, 195, 195, 195, 224, 224, 230, 230, 230, 230, 230, 230, 243, 243, 248, 248, 248, 248, 253, 253, 253, 253, 253, 253, "…", 719, 719, 719, 719, 719, 719, 739, 739, 739, 739, 739, 739, 763, 763, 763, 763, 763, 763, 783, 783, 821, 821, 821, 821, 821, 821]}}, "density_of_states": {"bin_width_cm-1": 50, "percent_of_modes": [0, 1, 7, 10, 6, 10, 12, 8, 10, 5, 6, 4, 0, 6, 9, 2, 2]}, "mean_frequency_cm-1": 404, "mean_frequency_by_element_cm-1": {"Y": 182, "Sc": 306, "Al": 473, "O": 459}, "debye_temperature_of_the_mean_frequency_K": 776, "widest_gap_cm-1": 50, "branch_groups": [{"branches": 192, "range_cm-1": [0, 609], "kinetic_energy_percent": {"O": 57, "Y": 19, "Sc": 12, "Al": 12}}, {"branches": 48, "range_cm-1": [659, 834], "kinetic_energy_percent": {"O": 71, "Al": 28}}], "zero_point_energy_meV_per_atom": 75.2, "vibrational_free_energy_meV_per_atom": {"50 K": 75, "100 K": 74, "200 K": 68, "298 K": 55, "600 K": -19, "1000 K": -172}, "vibrational_entropy_J_per_K_mol_atoms": {"50 K": 0.5, "100 K": 2.9, "200 K": 9.5, "298 K": 15.9, "600 K": 30.4, "1000 K": 42.4}, "isochoric_heat_capacity_J_per_K_mol_atoms": {"50 K": 1.5, "100 K": 5.9, "200 K": 13.7, "298 K": 18.0, "600 K": 22.7, "1000 K": 24.1}, "isochoric_specific_heat_at_298_K_J_per_g_K": 0.573, "mean_on_site_force_constant_N_per_m": {"Y": 213, "Sc": 291, "Al": 432, "O": 229}, "rms_displacement_along_one_axis_at_298_K_Å": {"Y": 0.064, "Sc": 0.061, "Al": 0.06, "O": 0.071}, "rms_displacement_along_one_axis_at_0_K_Å": {"Y": 0.035, "Sc": 0.039, "Al": 0.042, "O": 0.053}}, "ground_state": {"method": "r²SCAN", "program": "dft", "energy_above_hull_meV_per_atom": 0, "magnetic_order": "none"}, "notes_on_the_results": {"notes": ["The optical frequencies at Γ are without the shift of the longitudinal modes, which takes none above the highest.", "The zone's boundary is listed only where a wave doubles the cell. The softest mode there has 52% of its kinetic energy on Y, 23% on O and 15% on Sc, and moves the atoms mostly across the wavevector. Y moves furthest."]}, "run_times": {"this_property": ["r²SCAN single point (80 atoms, 16 k-points): 92 s on 4 vCPUs (AMD EPYC).", "r²SCAN single point, 18 runs: from 30 s (80 atoms, 16 k-points) to 1.9 min (160 atoms, 2×2×2 k-mesh) on 16 vCPUs (AMD EPYC), summing to 16 min.", "r²SCAN single point, 31 runs (160 atoms, 8 k-points): 45 s to 2.3 min each on 16 vCPUs, summing to 32 min.", "r²SCAN DFPT permittivity and Born charges with their ground state (80 atoms, 3×3×3 k-mesh, further k-points of its own for the field's response): 57 s on 16 vCPUs (AMD EPYC).", "phonopy, phonon spectrum and thermal properties from given force constants (80 atoms): 26 s on 4 vCPUs (Intel Xeon).", "phonopy, phonon density of states from given force constants (80 atoms): 5 s on 4 vCPUs (Intel Xeon).", "phonopy, phonon dispersion from given force constants (80 atoms): 6 s on 4 vCPUs (Intel Xeon).", "Together these used 13 vCPU-hours."]}}